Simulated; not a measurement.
{"material": "A free film of polar orthorhombic (Pca2₁) ZrO2 with (001) faces, 6 layers of cations thick, in a 1×2 cell, at its crystal's own lattice, with 2 × (OH⁻ added on the polarisation's positive face and H⁺ added on its negative one) in the cell, doped with 1 × (1 Be for Zr and 1 O vacancy) in the cell", "series": ["A free film of polar orthorhombic (Pca2₁) ZrO2 with (001) faces, 6 layers of cations thick, in a 1×2 cell, at its crystal's own lattice, with 2 × (OH⁻ added on the polarisation's positive face and H⁺ added on its negative one) in the cell, doped with 1 × (a dopant's neutral group) in the cell. What changes is the dopant.", "A free film of a compound in the phase polar orthorhombic (Pca2₁) with (001) faces, 6 layers of cations thick, in a 1×2 cell, at its crystal's own lattice, with 2 × (OH⁻ added on the polarisation's positive face and H⁺ added on its negative one) in the cell, doped with 1 × (1 Be for the host's cation and 1 O vacancy) in the cell. What changes is the compound.", "A free film of ZrO2, 6 layers of cations thick, with 4 in each, at its crystal's own lattice, doped with 1 × (1 Be for Zr and 1 O vacancy) in the cell. What changes is the phase and its face."], "method": "Plane-wave PAW DFT in VASP 6.6.1, with static nuclei and a 600 eV cutoff, on a neutral periodic film of Zr23BeO49H4 with 14 Å of vacuum and a dipole correction. It was cut from the crystal's r²SCAN+rVV10 structure (indexed on a cell of 5.273, 5.062 and 5.085 Å at 90.0°, 90.0° and 90.0°), with a face of 5.062 × 10.546 Å at 90.0°. Energies are on a 2×1 k-mesh that is shifted off Γ. Levels are on a 2×1 one with Γ, which can miss a band's edge, and so are HSE06's energies, as differences from r²SCAN+rVV10's. One-shot HSE06 is HSE06's energy and levels on r²SCAN+rVV10's orbitals, without self-consistency. There is no vibrational energy, substrate or electrode. The cell has 24 cation sites, 4 in each layer, so the dopants aren't dilute. At each depth the learned potential PET-MAD, with an electrostatic term of ours, searched their sites and surroundings, from the undoped film's r²SCAN+rVV10 structure. The dopants stay in the named layers of cations, or for an anion beside them, and anything that only balances their charge may lie about a layer further. The middle is only 2 layers under a face's, so it isn't the bulk. It is both central layers, which dopants may share, so the sign of the vacuum's step there can depend on which the search took. The faces' water and hydroxyls start as in the undoped film. Their protons may move, and their O may be replaced or taken, but they weren't otherwise searched again. A vacancy is the undoped film's site that ends empty, so one at an adsorbed water's or hydroxyl's place means that this has filled the vacancy in the lattice. r²SCAN+rVV10 relaxed the lowest few, with every atom free and steps from PET-MAD, and the other functionals' values are single points on the lowest that keeps the phase, or failing that the lowest. For the solution energy the undoped film takes up 1 cation of wurtzite BeO and gives off 1 cation of monoclinic ZrO2. By our own mark, a doped film keeps its phase if the bonds of the half of its cations that lie furthest from the dopants are, as vectors, within 0.16 Å of the undoped film's on average.", "known_errors": ["r²SCAN+rVV10's segregation energies, against 4 estimated from annealed surfaces (Y in ZrO2 and Al2O3, Ca in MgO and Mg in Al2O3): 143% off on average (our mark is 50%), and 3 are too large in size; 4 of 4 have the right sign. This missed our marks. Their trends across dopants, and the solution energies, are unchecked.", "The crystals' ionisation energies in HSE06, one-shot or self-consistent, against 9 from photoemission on oxides and GaN: 7% off on average (our mark is 10%), and 3 are too large in size; the changes between them are 71% off (mark 50%), and 24 of 27 go the right way. This missed our marks.", "A search with twice the effort, from another seed, found a lower form, by over 0.05 eV a cell, in 3 of 35 of the dopants' depths that keep their phase. The largest gain was 1.05 eV a cell, or 70% of their mean solution energy.", "With hydrogen on the faces, the levels depend on which of several nearly tied arrangements is lowest. In 33 of our first 94 watered films with several forms, those within 0.1 eV of each other differed by over 0.5 eV in the vacuum's step, and by up to 1.9 eV, or 30% of an ionisation energy.", "In PBEsol, Quantum ESPRESSO's energies for each area differ from VASP's by 1.1% on average, in 82 of our bare films.", "On average over the 319 of our bare ZrO2 films that had both, one-shot HSE06 differs from self-consistent HSE06 by 0.2% in the energy for each area, +0.05 eV (+0.6%) in the ionisation energy and +0.12 eV (+2.4%) in the gap.", "A dopant's own empty level may be further off. One-shot gaps are wider than self-consistent ones by 10% in TiO2, 32% in CeO2, and within 5% of them in our other compounds that had both.", "A doped film often has several nearly tied forms, and which is lowest can change the vacuum's step by 1 eV, or as much as its whole size."], "doubts": ["Some of these results are doubtful; see the notes after them."], "thickness_at_the_crystal's_density_nm": 1.53, "the_polarisation's_positive_face": "bottom", "segregation_energy_eV_per_Be": {"about": "The film's energy with the dopants there, over that with them in its middle.", "in the top layer": {"r²SCAN+rVV10": -1.348, "r²SCAN": -1.225, "PBEsol": -1.209, "LDA": -1.388, "one-shot HSE06": -1.268, "methods_agree_on_the_sign": "yes"}, "in the bottom layer": {"r²SCAN+rVV10": -0.726, "r²SCAN": -0.542, "PBEsol": -0.479, "LDA": -0.679, "one-shot HSE06": -0.363, "methods_agree_on_the_sign": "yes"}}, "about_the_edges": "Against the vacuum beside each face. The film's own edges are its last filled and first empty levels, wherever in the film they lie.", "the_undoped_film's_own_edges_eV": {"r²SCAN+rVV10": {"top": {"ionisation_energy": 5.89, "electron_affinity": 1.75}, "bottom": {"ionisation_energy": 6.8, "electron_affinity": 2.66}, "gap": 4.14}, "one-shot HSE06": {"top": {"ionisation_energy": 6.64, "electron_affinity": 1.3}, "bottom": {"ionisation_energy": 7.55, "electron_affinity": 2.22}, "gap": 5.34}}, "about_the_sites": "Coordinations are Hoppe's effective ones, with their weighted bond lengths, and charges are Bader's. A vacancy's place is the undoped film's O site that is left over when the others are paired with the doped film's anions. Those often move so that two or more sites share the vacancy, and another of them, a few Å away, could then as well have been given.", "with_the_dopants": {"in the top layer": {"search": "PET-MAD relaxed 961 starts, of which 0 left the phase, and r²SCAN+rVV10 relaxed 3. Of PET-MAD's starts, 9 came from the forms that like dopants or hosts take. The others ended +0.14 and +0.30 eV from this one.", "r²SCAN+rVV10_change_in_the_bonds_far_from_them_A": 0.01, "that_change_in_each_layer_from_the_top_A": [0.73, 0.31, 0.07, 0.02, 0.01, 0.0], "solution_energy_eV_per_Be": {"r²SCAN+rVV10": 0.262, "r²SCAN": 0.125, "PBEsol": 0.128, "LDA": 0.286, "one-shot HSE06": -0.065, "methods_agree_on_the_sign": "no"}, "change_from_the_undoped_film_in_the_top's_vacuum_over_the_bottom's_eV": {"r²SCAN+rVV10": 0.33, "r²SCAN": 0.33, "PBEsol": 0.3, "LDA": 0.3}, "the_film's_own_edges_eV": {"r²SCAN+rVV10": {"top": {"ionisation_energy": 6.12, "electron_affinity": 2.08}, "bottom": {"ionisation_energy": 6.7, "electron_affinity": 2.66}, "gap": 4.04}, "one-shot HSE06": {"top": {"ionisation_energy": 6.88, "electron_affinity": 1.64}, "bottom": {"ionisation_energy": 7.46, "electron_affinity": 2.22}, "gap": 5.24}}, "r²SCAN+rVV10_sites": [{"what": "Be", "depth_under_the_top_layer_A": -0.55, "coordination": 2.9, "bond_A": 1.539, "bader_charge_e": 1.72}, {"what": "O vacancy", "depth_under_the_top_layer_A": 0.69, "distances_to_those_before_A": [2.23]}]}, "in the middle": {"search": "PET-MAD relaxed 660 starts, of which 140 left the phase, and r²SCAN+rVV10 relaxed 7. Of PET-MAD's starts, 18 came from the forms that like dopants or hosts take. The others ended +0.53 (out of the phase), +0.55, +0.55, +0.56, +0.56 and +0.80 eV from this one.", "r²SCAN+rVV10_change_in_the_bonds_far_from_them_A": 0.1, "that_change_in_each_layer_from_the_top_A": [0.49, 0.55, 0.56, 0.18, 0.04, 0.02], "solution_energy_eV_per_Be": {"r²SCAN+rVV10": 1.611, "r²SCAN": 1.35, "PBEsol": 1.338, "LDA": 1.673, "one-shot HSE06": 1.203, "methods_agree_on_the_sign": "yes"}, "change_from_the_undoped_film_in_the_top's_vacuum_over_the_bottom's_eV": {"r²SCAN+rVV10": 1.55, "r²SCAN": 1.55, "PBEsol": 1.46, "LDA": 1.48}, "the_film's_own_edges_eV": {"r²SCAN+rVV10": {"top": {"ionisation_energy": 7.19, "electron_affinity": 3.28}, "bottom": {"ionisation_energy": 6.55, "electron_affinity": 2.64}, "gap": 3.91}, "one-shot HSE06": {"top": {"ionisation_energy": 7.94, "electron_affinity": 2.84}, "bottom": {"ionisation_energy": 7.3, "electron_affinity": 2.2}, "gap": 5.1}}, "r²SCAN+rVV10_sites": [{"what": "Be", "depth_under_the_top_layer_A": 5.36, "coordination": 3.0, "bond_A": 1.577, "bader_charge_e": 1.73}, {"what": "O vacancy", "depth_under_the_top_layer_A": 3.44, "distances_to_those_before_A": [2.59]}]}, "in the bottom layer": {"search": "PET-MAD relaxed 1109 starts, of which 1 left the phase, and r²SCAN+rVV10 relaxed 5. Of PET-MAD's starts, 10 came from the forms that like dopants or hosts take. The others ended +0.09, +0.09, +0.11 and +0.20 eV from this one.", "r²SCAN+rVV10_change_in_the_bonds_far_from_them_A": 0.01, "that_change_in_each_layer_from_the_top_A": [0.01, 0.01, 0.02, 0.05, 0.13, 0.88], "solution_energy_eV_per_Be": {"r²SCAN+rVV10": 0.885, "r²SCAN": 0.808, "PBEsol": 0.858, "LDA": 0.994, "one-shot HSE06": 0.84, "methods_agree_on_the_sign": "yes"}, "change_from_the_undoped_film_in_the_top's_vacuum_over_the_bottom's_eV": {"r²SCAN+rVV10": -0.2, "r²SCAN": -0.2, "PBEsol": -0.17, "LDA": -0.16}, "the_film's_own_edges_eV": {"r²SCAN+rVV10": {"top": {"ionisation_energy": 5.71, "electron_affinity": 1.72}, "bottom": {"ionisation_energy": 6.82, "electron_affinity": 2.83}, "gap": 3.99}, "one-shot HSE06": {"top": {"ionisation_energy": 6.46, "electron_affinity": 1.3}, "bottom": {"ionisation_energy": 7.58, "electron_affinity": 2.41}, "gap": 5.17}}, "r²SCAN+rVV10_sites": [{"what": "Be", "depth_under_the_top_layer_A": 11.94, "coordination": 3.0, "bond_A": 1.575, "bader_charge_e": 1.73}, {"what": "O vacancy", "depth_under_the_top_layer_A": 13.99, "distances_to_those_before_A": [2.57]}]}}, "r²SCAN+rVV10_structure_with_the_dopants_in_the_top_layer": {"cell_A": [[5.062, 0.0, 0.0], [0.0, 10.546, 0.0], [0.0, 0.0, 30.9]], "fractional_positions": {"H": "0.2706 0.8961 0.7727; 0.4722 0.6317 0.7625; 0.6616 0.4572 0.2408; 0.2810 0.1863 0.2273", "O": "0.1888 0.8877 0.7449; 0.5030 0.6526 0.7327; 0.5591 0.3827 0.7316; 0.1169 0.1447 0.7265; 0.0670 0.4140 0.6740; 0.0729 0.9407 0.6713; 0.9341 0.6759 0.6712; 0.4482 0.6112 0.6521; 0.4553 0.1380 0.6516; 0.5171 0.8544 0.6509; 0.5599 0.3757 0.6477; 0.9176 0.0689 0.5901; 0.0570 0.3146 0.5893; 0.9113 0.5632 0.5890; 0.0595 0.8179 0.5890; 0.5274 0.8839 0.5696; 0.4450 0.6327 0.5695; 0.4405 0.1311 0.5679; 0.5168 0.3816 0.5676; 0.8983 0.1870 0.5080; 0.0583 0.4376 0.5078; 0.9109 0.6865 0.5070; 0.0581 0.9356 0.5062; 0.5218 0.3683 0.4869; 0.4388 0.1166 0.4869; 0.4438 0.6196 0.4867; 0.5258 0.8680 0.4865; 0.0599 0.3134 0.4289; 0.9028 0.0625 0.4262; 0.8980 0.5619 0.4261; 0.0718 0.8099 0.4256; 0.5157 0.3832 0.4059; 0.4357 0.1300 0.4055; 0.4421 0.6329 0.4030; 0.5350 0.8814 0.4023; 0.8737 0.2007 0.3511; 0.0668 0.9382 0.3486; 0.0546 0.4437 0.3473; 0.9111 0.6895 0.3470; 0.4088 0.1273 0.3248; 0.5077 0.3693 0.3246; 0.5255 0.8760 0.3172; 0.4458 0.6218 0.3168; 0.8462 0.0581 0.2815; 0.0319 0.3084 0.2699; 0.0941 0.8229 0.2653; 0.9006 0.5728 0.2627; 0.5118 0.3981 0.2420; 0.4019 0.1253 0.2399", "Be": "0.1053 0.0070 0.7155", "Zr": "0.3189 0.2739 0.6964; 0.7146 0.5072 0.6901; 0.2627 0.7655 0.6894; 0.2638 0.9876 0.6142; 0.7217 0.7359 0.6103; 0.2505 0.4823 0.6096; 0.6999 0.2327 0.6055; 0.2528 0.7687 0.5286; 0.7172 0.0138 0.5279; 0.7137 0.5176 0.5275; 0.2446 0.2653 0.5269; 0.2448 0.4866 0.4470; 0.7098 0.2319 0.4460; 0.7238 0.7354 0.4455; 0.2488 0.9826 0.4449; 0.2349 0.2667 0.3670; 0.6958 0.5130 0.3643; 0.2748 0.7707 0.3624; 0.7125 0.0242 0.3614; 0.7811 0.7367 0.2889; 0.2082 0.9971 0.2850; 0.2097 0.4703 0.2842; 0.6777 0.2351 0.2824"}}, "notes_on_the_results": {"doubts": ["With the host's own atoms put back, the film with the dopants in the bottom layer relaxes in PET-MAD to 1.75 eV over the undoped film, so its values probably include a lasting rearrangement of the host or its protons.", "With the dopants in the middle, the bonds of a face's layer change by 0.49 Å, though the film passes our mark, so the values that count from it include that rearrangement."]}, "run_times": ["a crystal's r²SCAN+rVV10 relaxation in VASP, with steps from PET-MAD, 2 runs (12 atoms): 274 to 1,361 s each on 16 vCPUs (AMD EPYC).", "a search of the faces with the learned potential PET-MAD, 4 runs (36 to 78 atoms): 276 to 700 s each on 16 vCPUs (AMD EPYC, Intel Xeon).", "a film's r²SCAN+rVV10 relaxation in VASP, with steps from PET-MAD, 20 runs (77 to 78 atoms): 629 to 2,185 s each on 16 vCPUs (AMD EPYC, Intel Xeon).", "a search of the dopants' sites with the learned potential PET-MAD, 16 runs (77 atoms): 264 to 1,888 s each on 32 vCPUs (AMD EPYC, Intel Xeon).", "a search of the dopants' sites with the learned potential PET-MAD, 10 runs (77 atoms): 40 to 220 s each on 8 vCPUs (AMD EPYC, Intel Xeon).", "a film's single points in VASP, in r²SCAN+rVV10, r²SCAN, PBEsol and the LDA, with Bader's charges by critic2, 4 runs (77 to 78 atoms): 1,771 to 3,666 s each on 16 vCPUs (AMD EPYC, Intel Xeon).", "a film's one-shot HSE06 single point in VASP, after one in r²SCAN+rVV10, 4 runs (77 to 78 atoms): 567 to 845 s each on 32 vCPUs (AMD EPYC, Intel Xeon).", "a crystal's single points in VASP, in r²SCAN+rVV10, r²SCAN, PBEsol and the LDA, with Bader's charges by critic2, 2 runs (4 to 24 atoms): 53 to 511 s each on 8 vCPUs (AMD EPYC).", "a crystal's one-shot HSE06 single point in VASP, after one in r²SCAN+rVV10 (24 atoms): 177 s on 16 vCPUs (AMD EPYC).", "a crystal's r²SCAN+rVV10 relaxation in VASP, with steps from PET-MAD (4 atoms): 88 s on 8 vCPUs (AMD EPYC).", "a crystal's one-shot HSE06 single point in VASP, after one in r²SCAN+rVV10, 2 runs (4 to 12 atoms): 38 to 197 s each on 8 vCPUs (AMD EPYC).", "a crystal's single points in VASP, in r²SCAN+rVV10, r²SCAN, PBEsol and the LDA, with Bader's charges by critic2 (12 atoms): 179 s on 16 vCPUs (AMD EPYC)."]}